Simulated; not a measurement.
{"formula": "LiMg2Ga", "space_group": "Fm-3m", "property": "Seebeck coefficient against doping and temperature", "of": {"carriers": "holes"}, "method": {"name": "Boltzmann equation at a constant relaxation time, on HSE06's bands with spin–orbit coupling, as our own script fitted them to its levels and r²SCAN's", "program": "The DFT code and BoltzTraP2 26.3.1", "known_error": "In our tests on five undoped semimetals at 300 K, it had the wrong sign in two, and missed the measured coefficients by 8 to 79 μV/K, while it gave another, Fe₂VAl, a false gap of about 1 eV. In later tests with the DFT code on ScAs and WSi₂, whose bands overlap by over 1 eV, it had the right signs, and missed their small coefficients by up to 7 μV/K. Our only test on a doped crystal whose bands overlap by over 0.1 eV in r²SCAN was Cu₃SbSe₄, which is really a semiconductor, and there it missed measured coefficients by up to 370 μV/K."}, "notes": ["Each mass is that of one parabolic band with as many holes and the same conductivity or Seebeck coefficient. Those are of the holes alone, and count the undoped crystal's own among them.", "While one sign of carrier conducts, the coefficient depends on how the relaxation time changes with energy, and not on its length. The second set of values has scattering in proportion to the density of states, which in doped crystals missed measurements by more, nearly always falling short, and sometimes had the wrong sign. Among undoped semimetals it had the measured sign in CoSi, NbP, NbAs, TaAs and ScAs, but on r²SCAN's bands not in Fe₂VAl.", "Doping only moves the Fermi level in the static crystal's bands, which is crude at 10²¹ per cm³. Phonon drag and polarons are left out, and whether the crystal can be so doped or so heated isn't calculated."], "caution": "Some of these results are doubtful; see the notes after them.", "structure": {"cell": {"a": 6.616}, "sites": [["Li", "4a", 0, 0, 0], ["Mg", "8c", 0.25, 0.25, 0.25], ["Ga", "4b", 0.5, 0.5, 0.5]], "relaxed_in": "r²SCAN", "starting_structure": "a measured one from the Crystallography Open Database"}, "values": {"net_doping_per_cm3": [1e+18, 1e+19, 1e+20, 1e+21], "seebeck_coefficient_microvolt_per_K": {"300 K": [-4, -4, -3, 2], "600 K": [-5, -5, -4, 5], "900 K": [-6, -6, -5, 7]}, "seebeck_coefficient_with_scattering_by_density_of_states_microvolt_per_K": {"300 K": [4, 4, 5, 14], "600 K": [11, 11, 13, 25], "900 K": [17, 17, 19, 32]}, "conductivity_over_relaxation_time_1e18_per_ohm_m_s": {"300 K": [280, 280, 280, 280], "600 K": [290, 290, 280, 280], "900 K": [300, 300, 300, 300]}, "undoped_seebeck_coefficient_microvolt_per_K": {"300 K": -4, "600 K": -5, "900 K": -6}, "undoped_seebeck_coefficient_with_scattering_by_density_of_states_microvolt_per_K": {"300 K": 4, "600 K": 11, "900 K": 17}, "undoped_conductivity_over_relaxation_time_1e18_per_ohm_m_s": {"300 K": 280, "600 K": 290, "900 K": 300}, "undoped_carriers_of_each_sign_per_cm3": {"300 K": 1.2e+21, "600 K": 1.2e+21, "900 K": 1.3e+21}, "fermi_level_below_the_valence_band_top_eV": {"300 K": [0.34, 0.34, 0.35, 0.43], "600 K": [0.35, 0.35, 0.35, 0.44], "900 K": [0.35, 0.35, 0.36, 0.44]}, "conductivity_mass_in_electron_masses": {"300 K": [0.2, 0.2, 0.2, 0.22], "600 K": [0.21, 0.21, 0.21, 0.22], "900 K": [0.21, 0.21, 0.21, 0.22]}, "seebeck_mass_in_electron_masses": {"300 K": [0.86, 0.86, 0.86, 0.87], "600 K": [0.89, 0.89, 0.89, 0.88], "900 K": [0.91, 0.91, 0.91, 0.9]}, "highest_power_factor_over_relaxation_time_1e10_W_per_m_K2_s": {"300 K": 0.15, "600 K": 0.61, "900 K": 1.6}, "doping_at_that_power_factor_per_cm3": {"300 K": 1e+21, "600 K": 1e+21, "900 K": 1e+21}, "seebeck_coefficient_at_that_power_factor_microvolt_per_K": {"300 K": 2, "600 K": 5, "900 K": 7}, "overlap_of_these_bands_eV": 0.69}, "ground_state": {"method": "r²SCAN", "program": "dft", "energy_above_hull_meV_per_atom": 3, "magnetic_order": "none"}, "notes_on_the_results": {"notes": ["The bands are r²SCAN's, corrected by a fit to HSE06's own levels at 58 k-points. Near the edges the fit misses a point that is left out of it by about 3 meV, on average.", "The bands have an overlap of 0.69 eV, against an overlap of 0.75 eV in r²SCAN with spin–orbit coupling. A narrow gap or an overlap can change much with the method, and these results with it.", "Within 0.3 eV of their top, the valence bands have maxima at a point near k = (0.22, 0.22, 0) (12 valleys), at Γ (one valley, 0.09 eV lower) and at Γ (one valley, 0.22 eV lower). Here k is in the reciprocal axes of the conventional cell. Valleys with a barrier of under 15 meV between them count as one.", "BoltzTraP2 interpolated the bands from 629 k-points that symmetry leaves distinct, and misses further points in and around the overlap by about 4 meV.", "If the real crystal has a gap, even HSE06 may leave it too narrow or closed, since the structure was relaxed without one, which can move the bonds that set it.", "The undoped crystal's own electrons and holes change the coefficient by 10 μV/K or more up to 10²¹ per cm³ at 300 K, up to 10²¹ at 600 K and up to 10²¹ at 900 K, and the second set's often at heavier doping and lower temperature too. Those values, of which some even have their sign reversed, hang on the overlap, and on giving electrons and holes the same relaxation time.", "The undoped values hang on the overlap, and the coefficient above all on the assumption that electrons and holes have the same relaxation time. At 300, 600 and 900 K the two sets disagree even in its sign, so the bands alone don't settle it.", "The highest power factor is sought among the dopings of 10¹⁷ to 10²¹ per cm³ that give the coefficient the carriers' own sign, and leave the Fermi level within 0.5 eV of the overlap. At 300, 600 and 900 K it is still rising at one of those limits. At 300, 600 and 900 K its coefficient is under 100 μV/K in size, so the carriers' own conduction of heat would leave a poor thermoelectric."]}, "run_times": {"this_property": ["r²SCAN+SOC single point with band energies, 5 runs (4 atoms, 9×9×9 k-mesh): from 9 s (bands at 10 k-points) to 16 s (bands at 72 k-points) on 4 vCPUs (AMD EPYC), summing to 54 s.", "r²SCAN+SOC single point with band energies, 3 runs (4 atoms, 9×9×9 k-mesh): from 7 s (bands at 145 k-points) to 8 s (bands at 246 k-points) on 16 vCPUs (AMD EPYC), summing to 23 s.", "Gaussian-process model of a hybrid's correction to the bands, 3 runs: 2 to 3 s each on 4 vCPUs (Intel Xeon), summing to 7 s.", "HSE06+SOC single point with band energies, 2 runs (4 atoms, 5×5×5 k-mesh, light settings): 26 s (bands at 28 k-points) and 29 s (bands at 20 k-points) on 16 vCPUs (AMD EPYC).", "BoltzTraP2, band interpolation and Boltzmann transport (4 atoms, 6 bands, 629 irreducible k-points): 37 s on 4 vCPUs (Intel Xeon).", "BoltzTraP2, band interpolation and search for valleys (4 atoms, 6 bands, 629 irreducible k-points): 42 s on 4 vCPUs (Intel Xeon).", "Together these used 30 vCPU-minutes."]}}